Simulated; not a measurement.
{"what": "The least recoil energy that knocks S off a surface, as in sputtering and in the ion step of plasma atomic layer etching", "surface": "a monolayer of MoS₂, then modified (added F: 4 in the cell, or 2.9 per nm²)", "kick": "It's given to the S atom, along the outward normal.", "series": "Other records change the material, its ending, the modifier, its coverage, the kicked atoms or the angle.", "method": "Born–Oppenheimer molecular dynamics in plane-wave PAW DFT, with r²SCAN in VASP, a cutoff of 400 eV and no dipole correction. Here a spin-polarised state is the lower after only a small stretch, so it was also tried at every fifth step until it was found. The cell has Γ alone, Gaussian smearing of 0.08 eV, whose free energy it follows, and the PAW files F, Mo and S.", "search": "The kicked atoms are given one common velocity, and the rest start still, at 0 K. Velocity Verlet moves them on VASP's forces, with no thermostat and a time step that keeps each move under about 0.1 Å. As bonds stretch, the electrons are solved again from spin-polarised starts, and a lower state is taken. A trial near the threshold then goes back to about where that state became the lower. The energy that it still gains is added to the outward motion of the kicked atoms and their ligands. A trial ends once the leading atom has turned back, or has come clear, with whatever it carries, by 2.5 Å more than the covalent radii's sum and at least 4 Å, or by 0.8 Å less once it's over the whole slab and pulled by under 0.2 eV/Å. One that does neither in 1.6 ps or 700 steps, or that nears the slab's next image, counts as not leaving. One that is clear counts as leaving if it has energy to spare. That is its kinetic energy along the normal, less the binding that remains and the numerical drift of the total energy, of which a hot molecule, or one with atoms that weren't kicked, is charged only its rise's share. The binding comes from the slab and the fragment calculated apart, each neutral and as it stands. Kicks are tried until one that takes it off and one that doesn't lie within 6%. That assumes that a stronger kick never does less, which can fail where the atom runs into others or can take them with it. Where that seemed likely, a weaker kick was tried too.", "limits": "This is one site and one direction, and counts only the first flight. What leaves is taken to be neutral, and the electrons stay in their lowest state that was found. Their total spin is free to change, which a real flight may be too quick for, and would then cost more. There are no vibrations, which would spread the threshold, and no spin–orbit coupling, which would lower it for a heavy open-shell atom. It isn't the ion energy at which sputtering begins, since an ion passes on only part of its energy, and that has to be turned outwards.", "check_against_measurements": "Three thresholds in r²SCAN were checked against electron-beam damage. A threshold's largest part is the energy to free an atom, which was checked by 24 elements' cohesive energies, without zero-point or spin–orbit terms. In r²SCAN those are a mean of 0.36 eV (6%) off, and the differences between elements 0.51 eV (25%), of which 94% have the right sign. The three thresholds meet the marks that were set beforehand, and those differences miss theirs, of 20%. Neither check has a surface of this sort, so it's unchecked.", "slab": "Mo₁₆F₄S₃₂, over 140 Å². The sheet has the bulk crystal's lattice, and hangs free. The modified layer is the lowest, in r²SCAN+rVV10 in our DFT code, of those that learned potentials proposed after 8,391 trial structures. A plasma leaves a layer that is less ordered, and often thicker. Its lattice is r²SCAN+rVV10's, from our DFT code. Its free atoms were relaxed in r²SCAN in VASP, to a largest force of 0.04 eV/Å.", "threshold_in_r²SCAN": {"eV": 1.89, "between_eV": [1.8, 1.899], "found": "where the spare energy vanishes, by interpolation", "the_S_leaves_just_above_it_as": "SMoF₃"}, "doubts": ["Some of these results are doubtful; see the notes after them."], "the_kicked_atoms": {"about": "In r²SCAN, before the kick. Bonds are judged by distance, up to 1.25 times the covalent radii's sum, but none is counted between a compound's cations, and only one for an H on a non-metal. Bader's charges scatter by about 0.1 e between like atoms.", "kicked_mass_Da": 32.1, "depth_of_the_S_under_the_highest_atom_Å": 1.08, "bonds_to_the_rest_Å": {"S–Mo": [2.09]}, "Bader_charges_e": {"the_kicked_S": -0.26, "mean_of_the_atoms_that_hold_it": {"Mo": 2.05}}, "the_slab's_gap_on_these_k_points_eV": 0.33}, "frozen_removal_energy": {"about": "The energy to take the kicked atoms far away with every atom frozen, theirs and the slab's, as single points on the r²SCAN structure. The slab and the free atoms are each neutral, and each the lowest that a few starting spins led to. The other methods start from r²SCAN's electronic states, and only rVV10 has long-range dispersion. Nothing relaxes, so it's more than a desorption energy.", "eV": {"r²SCAN": 5.15, "r²SCAN+rVV10": 5.28, "PBEsol": 5.92, "RPBE": 5.01, "HSE06": 4.62}, "the_methods": "agree that it costs energy", "spread_eV": 1.3, "spread_%_of_r²SCAN's": 25.2, "moments_in_r²SCAN_μB": {"free S": 2, "the slab that is left": 2.0}, "note": "HSE06's value counts from a spin-polarised run of the whole slab, which ended with no net moment, but 0.03 eV under the run without spin."}, "trials_in_r²SCAN": [{"kick_eV": 1.53, "outcome": "the S turned back", "after_fs": 263, "steps_calculated": 82, "highest_rise_Å": 1.8, "gained_by_changes_of_spin_state_eV": 0.02, "drift_of_the_total_energy_%_of_the_kick": 1.0}, {"kick_eV": 1.8, "outcome": "SMoF₃ comes clear, but would fall back", "after_fs": 732, "steps_calculated": 226, "highest_rise_Å": 3.35, "kinetic_energy_along_the_normal_eV": 0.06, "binding_that_remains_eV": 0.07, "spare_eV": -0.03, "gained_by_changes_of_spin_state_eV": 0.01, "drift_of_the_total_energy_%_of_the_kick": 6.8}, {"kick_eV": 1.899, "outcome": "SMoF₃ leaves", "after_fs": 689, "steps_calculated": 213, "highest_rise_Å": 3.48, "kinetic_energy_along_the_normal_eV": 0.08, "binding_that_remains_eV": 0.06, "spare_eV": 0.0, "gained_by_changes_of_spin_state_eV": 0.01, "drift_of_the_total_energy_%_of_the_kick": 7.0}, {"kick_eV": 1.98, "outcome": "SMoF₃ leaves", "after_fs": 607, "steps_calculated": 188, "highest_rise_Å": 3.41, "kinetic_energy_along_the_normal_eV": 0.13, "binding_that_remains_eV": 0.07, "spare_eV": 0.04, "gained_by_changes_of_spin_state_eV": 0.01, "drift_of_the_total_energy_%_of_the_kick": 5.4}], "the_slowest_flight_that_left": {"about": "In r²SCAN, after the kick of 1.899 eV. The rise, the kinetic energy and the pull are along the normal, for the centre of mass of the kicked atoms with any ligands that hung on them, less any that have broken away. Their moment is that within the PAW spheres, which hold only part of it.", "columns": ["fs", "rise_Å", "kinetic_energy_eV", "the_cell's_potential_energy_eV", "pull_back_eV_per_Å", "moment_μB"], "rows": [[16.37, 0.53, 1.39, 0.37, 1.91, 0.0], [38.89, 1.01, 0.39, 0.68, 1.09, 0.0], [71.58, 1.52, 0.27, 1.01, 1.99, 0.07], [179.46, 2.03, 0.32, 1.25, -0.4, 0.02], [310.22, 2.51, 0.1, 1.38, 1.09, 0.01], [539.05, 3.02, 0.16, 1.45, -0.11, 0.0]], "hardest_pull_eV_per_Å": 2.34, "at_a_rise_of_Å": 1.59, "as_SMoF₃_comes_clear": {"angle_from_the_normal_deg": 20, "kinetic_energy_of_its_sideways_motion_eV": 0.01, "kinetic_energy_of_its_rotation_and_vibration_eV": 0.37, "kinetic_energy_of_the_slab_eV": 0.16, "largest_move_of_an_atom_of_the_slab_Å": 0.38}}, "least_energy_of_a_particle_that_could_give_the_kick": {"about": "By the kinematics of one elastic head-on collision, from the r²SCAN threshold. They hold only for one direct hit from behind the atom, as by an electron that has crossed a thin foil, and aren't thresholds for a plasma's ions.", "an_ion_eV": {"He": 4.79, "Ne": 1.99, "Ar": 1.91, "Kr": 2.36, "Xe": 2.99}, "an_electron_keV": 26.9}, "tests_of_the_method": {"The frozen removal energy in r²SCAN on a shifted 2×2 mesh": {"eV": 5.15, "difference_eV": 0.0, "difference_%": 0.0}}, "structure": {"about": "In Å, with atoms counted from 0.", "cell": [[12.693, 0.0, 0.0], [-6.346, 10.992, 0.0], [0.0, 0.0, 21.0]], "symbols": ["S", "S", "S", "S", "S", "S", "S", "S", "S", "S", "S", "S", "S", "S", "S", "S", "Mo", "Mo", "Mo", "Mo", "Mo", "Mo", "Mo", "Mo", "Mo", "Mo", "Mo", "Mo", "Mo", "Mo", "Mo", "Mo", "S", "S", "S", "S", "S", "S", "S", "S", "S", "S", "S", "S", "S", "S", "S", "S", "F", "F", "F", "F"], "positions": [[1.596, 0.942, 2.005], [0.017, 3.674, 1.991], [-1.652, 6.359, 1.944], [-3.208, 9.159, 1.972], [4.792, 0.917, 2.009], [3.189, 3.685, 1.995], [1.631, 6.471, 1.94], [-0.153, 9.069, 1.852], [7.904, 0.739, 2.247], [6.355, 3.631, 2.033], [4.794, 6.379, 1.958], [3.156, 9.172, 2.012], [11.103, 0.898, 2.018], [9.51, 3.604, 2.021], [7.925, 6.376, 1.971], [6.342, 9.193, 1.986], [0.008, 1.845, 3.569], [-1.583, 4.572, 3.539], [-3.199, 7.311, 3.523], [-4.764, 10.084, 3.547], [3.186, 1.854, 3.562], [1.604, 4.632, 3.534], [-0.076, 7.371, 3.432], [-1.625, 10.058, 3.533], [6.363, 1.832, 3.61], [4.764, 4.585, 3.57], [3.282, 7.4, 3.451], [1.842, 11.798, 7.554], [9.551, 1.798, 3.619], [7.937, 4.566, 3.572], [6.356, 7.324, 3.525], [4.782, 10.081, 3.551], [1.602, 0.928, 5.111], [0.028, 3.712, 5.101], [-1.585, 6.421, 5.064], [-3.195, 9.142, 5.089], [4.759, 0.886, 5.11], [3.159, 3.707, 5.116], [1.614, 6.57, 4.994], [-0.029, 9.14, 4.981], [7.982, 0.843, 5.191], [6.346, 3.679, 5.142], [4.765, 6.449, 5.087], [-0.125, 11.296, 8.036], [11.146, 0.88, 5.148], [9.55, 3.675, 5.12], [7.927, 6.416, 5.107], [6.349, 9.151, 5.098], [3.411, 9.041, 4.768], [2.866, 11.999, 9.121], [1.828, 13.684, 7.583], [2.801, 10.2, 7.32]], "held_atoms": [], "kicked_atoms": [43], "direction_of_the_kick": [0, 0, 1], "moves_of_over_0.2_Å_by_the_end_of_the_trial_at_1.899_eV": {"S 1": [-0.02, -0.1, 0.18], "S 2": [0.04, 0.0, 0.22], "S 3": [-0.06, -0.08, 0.2], "S 5": [-0.05, -0.09, 0.18], "S 6": [-0.06, -0.1, 0.26], "S 7": [0.05, 0.02, 0.27], "S 8": [-0.04, 0.25, -0.26], "S 10": [-0.11, -0.04, 0.22], "S 11": [-0.24, -0.03, 0.3], "S 15": [-0.09, -0.1, 0.18], "Mo 18": [-0.04, -0.07, 0.2], "Mo 19": [-0.06, -0.06, 0.18], "Mo 21": [-0.04, -0.13, 0.22], "Mo 22": [0.03, -0.11, 0.34], "Mo 26": [-0.11, -0.1, 0.27], "Mo 27": [0.5, 0.98, 1.94], "Mo 30": [-0.07, -0.07, 0.19], "Mo 31": [-0.12, -0.13, 0.17], "S 33": [-0.08, -0.16, 0.19], "S 34": [-0.06, -0.12, 0.2], "S 37": [0.0, -0.14, 0.18], "S 38": [-0.04, -0.19, 0.3], "S 39": [0.05, -0.08, 0.21], "S 42": [-0.05, -0.09, 0.22], "S 43": [3.08, 1.35, 3.47], "S 44": [-0.18, -0.08, 0.09], "S 46": [-0.05, -0.08, 0.18], "F 48": [-0.07, -0.09, 0.26], "F 49": [0.43, 1.99, -0.62], "F 50": [-1.31, -0.52, 1.58], "F 51": [-0.58, 0.83, 1.79]}}, "notes_on_the_results": {"doubts": ["The spare energy rises by only 0.03 eV between the two deciding kicks, so an error of 0.05 eV in it would move the threshold by about 8%."]}, "run_times": ["r²SCAN relaxation in VASP (52 atoms): 1,520 s on 16 vCPUs (AMD EPYC).", "single point in VASP (r²SCAN), 7 runs (47 to 52 atoms): 110 to 633 s each on 16 vCPUs (AMD EPYC, Intel Xeon).", "single points of a free atom or molecule in VASP, in several spin states (r²SCAN), 4 runs (1 to 5 atoms): 117 to 280 s each on 16 vCPUs (AMD EPYC, Intel Xeon).", "a leg of a r²SCAN trajectory in VASP, 13 runs (52 atoms): 611 to 4,665 s each on 16 vCPUs (AMD EPYC, Intel Xeon).", "single points in VASP (r²SCAN, r²SCAN+rVV10, PBEsol, RPBE), 2 runs (51 to 52 atoms): 225 to 369 s each on 16 vCPUs (AMD EPYC).", "single points of a free atom or molecule in VASP, in several spin states (r²SCAN, r²SCAN+rVV10, PBEsol, RPBE) (1 atoms): 101 s on 16 vCPUs (AMD EPYC).", "r²SCAN single point in VASP, with Bader's charges by critic2 (52 atoms): 140 s on 16 vCPUs (AMD EPYC).", "single points in VASP (r²SCAN, HSE06), 2 runs (51 to 52 atoms): 358 to 1,610 s each on 16 vCPUs (AMD EPYC).", "single points of a free atom or molecule in VASP, in several spin states (r²SCAN, HSE06) (1 atoms): 87 s on 16 vCPUs (AMD EPYC)."]}